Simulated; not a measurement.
{"formula": "Co2MnSn", "space_group": "Fm-3m", "property": "relaxed structure and ground state", "method": {"name": "OFR2", "program": "VASP 6.6.1", "in_general": "The crystal is relaxed with density functional theory in VASP, a plane-wave PAW code, using OFR2, a meta-GGA functional that takes the density's Laplacian in place of the orbitals' kinetic energy, with spin. DFT starts from a learned potential's guess (PET-MAD or PET-OMat) where that lies near the starting structure, and from the starting structure too where the guess goes far. A few collinear magnetic orders are tried wherever a moment survives, and the relaxation keeps the starting symmetry unless such an order lowers it. All this is at 0 K, for perfectly ordered crystals, without zero-point energy, spin–orbit coupling, a Hubbard U or long-range dispersion forces. VASP gives the energies, forces and stresses, and our own optimiser moves the atoms and the cell, with the stress corrected for the finite cutoff. In our tests 14 of 17 magnets with up to four atoms gave a result, for 4 to 38 core-hours each, and most larger ones hadn't after three hours on 16 CPUs. Its stress missed its energy's slope by enough to move the volumes of elemental H, Mn and Fe by 4 to 5%, and its forces on Zr were noisy by up to 0.08 eV/Å. Two elements that it doesn't take here converged in it to energies that seem too low by over 0.1 eV per atom, and a compound could do the same.", "caveats": ["In our tests this functional took one or more elements, which it isn't run on, to energies that seem too low by over 0.1 eV per atom. A compound could do the same."]}, "structure": {"cell": {"a": 5.912}, "sites": [["Co", "8c", 0.25, 0.25, 0.25], ["Mn", "4a", 0, 0, 0], ["Sn", "4b", 0.5, 0.5, 0.5]], "relaxed_in": "OFR2", "starting_structure": "a measured one from the Crystallography Open Database", "before_relaxation": {"space_group": "Fm-3m", "cell": {"a": 6.01}, "sites": [["Co", "8c", 0.25, 0.25, 0.25], ["Mn", "4a", 0, 0, 0], ["Sn", "4b", 0.5, 0.5, 0.5]]}}, "values": {"volume_Å3_per_atom": 12.91, "density_g_per_cm3": 9.37, "formation_energy_eV_per_atom": -0.142, "band_gap_eV": 0.0, "magnetic_order": "ferromagnetic", "net_spin_moment_μB_per_formula_unit": 5.03, "largest_atomic_spin_moment_μB": 3.17}, "measured": ["Measured at an unlisted temperature: a = 6.010 Å (Monatshefte für Chemie 107, 977, 1976; COD 1525316). The relaxed volume is 4.8% smaller."], "notes_on_the_results": {"notes": ["Relaxed Co₂MnSn: space group Fm-3m, 4 atoms in the primitive cell, 12.91 Å³ per atom, 9.37 g/cm³", "Neighbours: Co has 4 Mn at 2.56 Å, 4 Sn at 2.56 Å and 6 Co at 2.96 Å. Mn has 8 Co at 2.56 Å and 6 Sn at 2.96 Å. Sn has 8 Co at 2.56 Å and 6 Mn at 2.96 Å.", "Formation energy: −0.142 eV per atom, from ferromagnetic hcp Co (space group P6_3/mmc), antiferromagnetic γ-Mn (space group I4/mmm, not its usual form) and grey Sn (space group Fd-3m).", "Magnetism: ferromagnetic, with a net moment of 5.03 μB per formula unit (μ₀M = 1.134 T). The moments within atomic spheres, whose radii are about 0.4 of each atom's shortest bond and so grow with it, are Co 1.02, Mn 3.17, Sn −0.03 μB.", "This is the lowest state found from eight collinear starts. On the structure relaxed from parallel spins, rougher runs with fewer k-points give the states these energies in meV per Co or Mn atom, by the share of Mn–Mn pairs that are opposed: parallel, 0; half at 4.18 Å and 2/3 at 5.91 Å, +123; half at 4.18 Å and all at 5.91 Å, +150; 2/3 at 4.18 Å and none at 5.91 Å, +161. With each relaxed and with the full k-points, the best other state of short period lies 146 meV per Co or Mn atom higher. An order that turns over less often, as with two layers up and two down, or unevenly, as with one spin in four, lies closer to parallel spins, at +123 meV per Co or Mn atom in the rougher runs, but isn't counted as the best other state. The list leaves out further states, from +201 up.", "Band gap (OFR2): none, so it is a metal. The density of states at the Fermi level, averaged over about 0.1 eV, is 0.33 per eV per atom. Its spin polarisation is 78%, in favour of the majority spin. It isn't a half-metal: the minority spin has a gap of 0.79 eV, but the Fermi level lies 0.12 eV below it."]}, "run_times": {"this_calculation": ["VASP, OFR2 single point, 9 runs (spin-polarised, light settings): from 65 s (4 atoms, 5×5×5 k-mesh) to 13 min (8 atoms, 216 k-points) on 4 vCPUs, summing to 48 min.", "VASP, OFR2 single point, 3 runs (spin-polarised): from 11 min (16 atoms, 108 k-points, light settings) to 33 min (8 atoms, 500 k-points) on 16 vCPUs (AMD EPYC), summing to 76 min.", "The learned potential PET-OMat, finite-difference Hessian to precondition DFT's relaxation, 8 runs: from 8 s to 12 s (both of those: 8 atoms) on 4 vCPUs (AMD EPYC), summing to 81 s.", "VASP, OFR2 relaxation, 8 runs (spin-polarised): from 8.2 min (4 atoms, 7×7×7 k-mesh, 3 steps) to 86 min (8 atoms, 500 k-points, 7 steps) on 16 vCPUs, summing to 5.2 h.", "VASP, OFR2 single point with band energies (4 atoms, 13×13×13 k-mesh, bands at 107 k-points, spin-polarised): 6.7 min on 16 vCPUs (AMD EPYC).", "Together these used 109 vCPU-hours."]}}